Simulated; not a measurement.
{"formula": "Mg2InVN4", "space_group": "Pmn2_1", "property": "Raman spectrum", "method": {"name": "harmonic modes at Γ, from force constants, Born charges and Raman tensors by perturbation theory in r²SCAN, with Placzek's formula for a powder's areas at 532 nm and 300 K, off resonance", "program": "The DFT code, with our own scripts for the modes, their symmetries and their areas", "known_error": "In our tests on 40 insulators, half of 110 measured Raman lines were met within 1.4%, and nine in ten within 7%; the line of largest area was the one that is measured strongest in 8 of 10 crystals (whose spectra we took from memory), and no efficiency was set against a measured one."}, "notes": ["Strongest means of largest area. Widths aren't calculated, and a narrow line may stand taller.", "Only a few kinds of bond are examined in naming a mode's motion, so it may also stretch others.", "Stability away from Γ wasn't calculated.", "The remaining notes are on the crystal's structure and ground state.", "The gap in r²SCAN is typically 20 to 30% too narrow, by our tests."], "caution": "Some of these results are doubtful; see the notes after them.", "structure": {"cell": {"a": 6.659, "b": 5.797, "c": 5.313}, "sites": [["Mg", "4b", 0.2481, 0.1677, 0], ["In", "2a", 0, 0.3444, 0.4987], ["V", "2a", 0, 0.6735, 0.9933], ["N", "2a", 0, 0.3722, 0.0898], ["N", "2a", 0, 0.6846, 0.6562], ["N", "4b", 0.2236, 0.8234, 0.1064]], "relaxed_in": "r²SCAN", "starting_structure": "a calculated one from the Alexandria database"}, "values": {"lines_allowed_by_symmetry": 45, "strongest_line_cm-1": 808, "strongest_line_percent_of_area": 19, "strongest_line_efficiency_1e-9_per_cm_per_sr": 230, "total_efficiency_1e-9_per_cm_per_sr": 1200, "lines": [{"frequency_cm-1": 104, "symmetry": "A2", "area_percent_of_strongest": 53, "kinetic_energy_and_motion": "In 81%"}, {"frequency_cm-1": 117, "symmetry": "A1", "area_percent_of_strongest": 12, "kinetic_energy_and_motion": "In 86%"}, {"frequency_cm-1": 127, "symmetry": "B2", "area_percent_of_strongest": 6, "kinetic_energy_and_motion": "In 92%"}, {"frequency_cm-1": 171, "symmetry": "B1", "area_percent_of_strongest": 14, "kinetic_energy_and_motion": "In 44%, Mg 30%, N 20%"}, {"frequency_cm-1": 178, "symmetry": "A2", "area_percent_of_strongest": 8, "kinetic_energy_and_motion": "Mg 68%, N 31%"}, {"frequency_cm-1": 189, "symmetry": "A1", "area_percent_of_strongest": "<1", "kinetic_energy_and_motion": "In 53%, Mg 18%, N 15%"}, {"frequency_cm-1": 199, "symmetry": "B2", "area_percent_of_strongest": 1, "kinetic_energy_and_motion": "In 46%, V 26%, N 16%"}, {"frequency_cm-1": 212, "symmetry": "A1", "area_percent_of_strongest": 1, "kinetic_energy_and_motion": "V 50%, N 24%, Mg 21%; shifts VN₄ groups"}, {"frequency_cm-1": 236, "symmetry": "B2", "area_percent_of_strongest": 4, "kinetic_energy_and_motion": "V 50%, N 22%, Mg 20%; shifts VN₄ groups"}, {"frequency_cm-1": 236, "symmetry": "A2", "area_percent_of_strongest": 5, "kinetic_energy_and_motion": "Mg 83%, N 16%"}, {"frequency_cm-1": 261, "symmetry": "B1", "area_percent_of_strongest": 2, "kinetic_energy_and_motion": "Mg 76%, N 18%"}, {"frequency_cm-1": 282, "symmetry": "A2", "area_percent_of_strongest": "<1", "kinetic_energy_and_motion": "V 53%, N 26%; shifts VN₄ groups"}, {"frequency_cm-1": 307, "symmetry": "B1", "area_percent_of_strongest": 1, "kinetic_energy_and_motion": "Mg 87%"}, {"frequency_cm-1": 312, "symmetry": "A2", "area_percent_of_strongest": 1, "kinetic_energy_and_motion": "Mg 75%"}, {"frequency_cm-1": 313, "symmetry": "A1", "area_percent_of_strongest": 6, "kinetic_energy_and_motion": "Mg 61%, V 26%"}, {"frequency_cm-1": 336, "symmetry": "B1", "area_percent_of_strongest": 2, "kinetic_energy_and_motion": "Mg 40%, V 36%, N 17%"}, {"frequency_cm-1": 344, "symmetry": "B2", "area_percent_of_strongest": 1, "kinetic_energy_and_motion": "Mg 69%, N 20%"}, {"frequency_cm-1": 357, "symmetry": "A1", "area_percent_of_strongest": 12, "kinetic_energy_and_motion": "Mg 68%, N 15%"}, {"frequency_cm-1": 362, "symmetry": "B2", "area_percent_of_strongest": 6, "kinetic_energy_and_motion": "Mg 71%, V 17%"}, {"frequency_cm-1": 376, "symmetry": "A1", "area_percent_of_strongest": 18, "kinetic_energy_and_motion": "Mg 72%, V 16%"}, {"frequency_cm-1": 381, "symmetry": "B2", "area_percent_of_strongest": 2, "kinetic_energy_and_motion": "Mg 72%, V 17%"}, {"frequency_cm-1": 452, "symmetry": "A2", "area_percent_of_strongest": 1, "kinetic_energy_and_motion": "N 83%; turns VN₄ groups"}, {"frequency_cm-1": 457, "symmetry": "B1", "area_percent_of_strongest": 2, "kinetic_energy_and_motion": "N 99%; turns VN₄ groups"}, {"frequency_cm-1": 459, "symmetry": "B2", "area_percent_of_strongest": 8, "kinetic_energy_and_motion": "N 79%, Mg 19%; turns VN₄ groups"}, {"frequency_cm-1": 470, "symmetry": "A2", "area_percent_of_strongest": 3, "kinetic_energy_and_motion": "N 79%, Mg 19%; turns VN₄ groups"}, {"frequency_cm-1": 478, "symmetry": "A1", "area_percent_of_strongest": 34, "kinetic_energy_and_motion": "N 77%, Mg 22%; turns VN₄ groups"}, {"frequency_cm-1": 488, "symmetry": "B1", "area_percent_of_strongest": "<1", "kinetic_energy_and_motion": "N 85%; turns VN₄ groups"}, {"frequency_cm-1": 497, "symmetry": "A1", "area_percent_of_strongest": 24, "kinetic_energy_and_motion": "N 80%; bends VN₄ groups"}, {"frequency_cm-1": 522, "symmetry": "B1", "area_percent_of_strongest": 14, "kinetic_energy_and_motion": "N 79%, Mg 20%; bends VN₄ groups"}, {"frequency_cm-1": 530, "symmetry": "A2", "area_percent_of_strongest": 5, "kinetic_energy_and_motion": "N 81%, Mg 19%; bends VN₄ groups"}, {"frequency_cm-1": 530, "symmetry": "B2", "area_percent_of_strongest": 3, "kinetic_energy_and_motion": "N 88%; bends VN₄ groups"}, {"frequency_cm-1": 534, "symmetry": "A1", "area_percent_of_strongest": 35, "kinetic_energy_and_motion": "N 93%; bends VN₄ groups"}, {"frequency_cm-1": 538, "symmetry": "B2", "area_percent_of_strongest": 4, "kinetic_energy_and_motion": "N 90%; bends VN₄ groups"}, {"frequency_cm-1": 552, "symmetry": "B2", "area_percent_of_strongest": 13, "kinetic_energy_and_motion": "N 90%; bends VN₄ groups"}, {"frequency_cm-1": 554, "symmetry": "A2", "area_percent_of_strongest": 7, "kinetic_energy_and_motion": "N 88%; bends VN₄ groups"}, {"frequency_cm-1": 557, "symmetry": "B1", "area_percent_of_strongest": 27, "kinetic_energy_and_motion": "N 85%, Mg 15%; bends VN₄ groups"}, {"frequency_cm-1": 559, "symmetry": "A1", "area_percent_of_strongest": 72, "kinetic_energy_and_motion": "N 96%; bends VN₄ groups"}, {"frequency_cm-1": 653, "symmetry": "B1", "area_percent_of_strongest": 2, "kinetic_energy_and_motion": "N 70%, V 30%; stretches V–N antisymmetrically"}, {"frequency_cm-1": 672, "symmetry": "A1", "area_percent_of_strongest": 3, "kinetic_energy_and_motion": "N 72%, V 28%; stretches V–N antisymmetrically"}, {"frequency_cm-1": 697, "symmetry": "A1", "area_percent_of_strongest": "<1", "kinetic_energy_and_motion": "N 77%, V 23%; stretches V–N antisymmetrically"}, {"frequency_cm-1": 701, "symmetry": "A2", "area_percent_of_strongest": 3, "kinetic_energy_and_motion": "N 72%, V 27%; stretches V–N antisymmetrically"}, {"frequency_cm-1": 711, "symmetry": "B2", "area_percent_of_strongest": "<1", "kinetic_energy_and_motion": "N 76%, V 24%; stretches V–N antisymmetrically"}, {"frequency_cm-1": 752, "symmetry": "B2", "area_percent_of_strongest": "<1", "kinetic_energy_and_motion": "N 78%, V 22%; stretches V–N antisymmetrically"}, {"frequency_cm-1": 808, "symmetry": "A1", "area_percent_of_strongest": 100, "kinetic_energy_and_motion": "N 100%; stretches V–N symmetrically"}, {"frequency_cm-1": 816, "symmetry": "B2", "area_percent_of_strongest": "<1", "kinetic_energy_and_motion": "N 98%; stretches V–N symmetrically"}], "optical_modes_by_where_symmetry_allows_them": {"Raman": "10A2", "Raman and infrared": "13A1 + 9B1 + 13B2"}, "mean_electronic_permittivity": 5.81}, "ground_state": {"method": "r²SCAN", "program": "dft", "energy_above_hull_meV_per_atom": 10, "magnetic_order": "none"}, "notes_on_the_results": {"notes": ["The line at 559 cm⁻¹ is 72% as strong as the strongest, so the calculation's error could make them change places.", "In the vibration at 808 cm⁻¹, with the largest move of an atom taken as 0.1 Å, the first-order changes of length include +0.08 to +0.10 Å for V–N (1.79 to 1.83 Å long, and changing most at 1.79), −0.04 Å for Mg–N (2.06 to 2.10 Å long) and −0.04 to −0.03 Å for In–N (2.14 to 2.18 Å long).", "For the three strongest lines, the sites with at least 15% of the kinetic energy are: N3 (48%), N2 (31%) and N1 (21%) in the A1 line at 808 cm⁻¹; N3 (52%) and N2 (38%) in the A1 line at 559 cm⁻¹; In (81%) in the A2 line at 104 cm⁻¹. An element's sites are numbered in the structure's order.", "With a least direct gap of only 2.74 eV in r²SCAN, the Raman strengths are rough, and in our test a gap of 1.2 eV gave ZnO the wrong strongest line. They grow fast as a gap narrows, so any error in the gap shows in them, and a laser of 2.33 eV that is near the real gap, or above it, gives other strengths, by resonance.", "Polar modes are given at their transverse frequencies, with only the Raman area that is scattered within about 15 cm⁻¹ of those. Their longitudinal and oblique waves scatter at other frequencies, up to 841 cm⁻¹, and are left out of the lines, the total and the shares."]}, "run_times": {"this_property": ["r²SCAN DFPT Γ-point phonons, permittivity and Born charges with their ground state (16 atoms, 72 k-points, further k-points of its own for the field's response): 56 s on 16 vCPUs (Intel Xeon).", "r²SCAN DFPT Raman tensors and χ⁽²⁾ with their ground state (16 atoms, 80 k-points, further k-points of its own for the field's response): 71 s on 16 vCPUs (AMD EPYC).", "Together these used 34 vCPU-minutes."]}}